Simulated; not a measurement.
{"formula": "Li4TaNb3O12", "space_group": "R3", "property": "point defect", "of": {"defect": "Nb on Ta's site"}, "method": {"name": "r²SCAN supercell at one k-point, searched from several starting structures in PBEsol, relaxed in VASP, given its energies by single points in our DFT code, corrected for its size, and set against HSE06's band edges, with VASP's changes of energy in a larger supercell of 220 atoms", "program": "VASP 6.6.1 for the supercells' structures, with our DFT code for their energies, our DFT code for the band edges and the permittivity, and pydefect 0.10.1 for the correction", "known_error": "This sort of defect wasn't checked systematically, but donors' levels deeper than 0.1 eV were 0.4 eV from measured ones on average, and anion vacancies' 0.6 eV; formation energies were 0.5 eV off for Schottky and Frenkel pairs, nearly all in halides, and a like calculation of neutral oxygen vacancies was 0.8 eV off; those tests had no larger supercell. All those tests but the oxygen vacancies' had VASP's energies for the supercells, and not our DFT code's. The cells weren't relaxed again in our DFT code, which would usually change the energies only slightly. A capture's relaxation and emission peak are more sensitive to that."}, "notes": ["Charges from +4 to −2 were calculated, in a supercell of 80 atoms whose images lie 10.3 Å apart. There, at one mean-value k-point, away from Γ, VASP relaxed 39 defect structures with PBEsol, and then, with r²SCAN, the best at each charge that the defect held. A relaxation stops, often at its first step in the second functional, once it is predicted to gain under 4 meV more in the first or 8 meV in the second, and that gain is counted. One that runs out of steps may have up to 50 meV left. The size correction (after Kumagai and Oba) uses a static permittivity of 26 to 41 by axis.", "Where Nb has a partly filled d or f shell, its levels are less sure, since r²SCAN misplaces such a shell.", "The remaining notes are on the crystal's structure and ground state.", "In a wide-gap oxide of Ti, V, Nb, Ta, Mo or W, the gap in r²SCAN is typically 0 to 15% below the measured edge of absorption, by our tests."], "values": {"host_band_gap_eV": 5.03, "stable_charges": [4, 3, 0], "further_charges_may_be_stable": true, "transition_levels": [{"charges": "+4/+3", "above_valence_band_eV": 0.76, "below_conduction_band_eV": 4.27}, {"charges": "+3/0", "above_valence_band_eV": 0.99, "below_conduction_band_eV": 4.04}], "formation_energy_with_fermi_level_at_valence_band_top_eV": {"+4": -3.76, "+3": -3.0, "+2": -1.92, "0": -0.03}, "formation_energy_with_fermi_level_in_mid_gap_eV": -0.03, "growth_for_these_energies": {"favours_the_defect": "most", "chemical_potentials_from_elements_at_0_K_eV": {"Nb": null, "Ta": null}, "in_equilibrium_with": null}, "unpaired_electrons": {"+4": 0, "+3": 1, "0": 0}, "capture_of_a_carrier": {"charge_before": 3, "captures": "electron", "zero_phonon_line_eV": 3.95, "relaxation_energy_eV": 1.32, "mean_phonon_energy_meV": 79, "huang_rhys_factor": 16.7, "classical_barrier_to_nonradiative_capture_eV": 1.31, "emission_peak_if_radiative_eV": 2.63, "emission_width_at_300_K_eV": 0.8}}, "structure": {"cell": {"a": 5.137, "c": 27.725}, "sites": [["Li", "3a", 0, 0, 0], ["Li", "3a", 0, 0, 0.248], ["Li", "3a", 0, 0, 0.4984], ["Li", "3a", 0, 0, 0.7486], ["Ta", "3a", 0, 0, 0.3573], ["Nb", "3a", 0, 0, 0.1076], ["Nb", "3a", 0, 0, 0.6077], ["Nb", "3a", 0, 0, 0.8577], ["O", "9b", 0.0099, 0.3783, 0.4732], ["O", "9b", 0.0105, 0.6318, 0.723], ["O", "9b", 0.0101, 0.6316, 0.2232], ["O", "9b", 0.0108, 0.3799, 0.9732]], "relaxed_in": "r²SCAN", "starting_structure": "an ordered model of a disordered alloy, made by putting other elements into a structure from the Materials Project or the Crystallography Open Database and relaxing it with the learned potential PET-OMat"}, "ground_state": {"method": "r²SCAN", "program": "our DFT code", "energy_above_hull_meV_per_atom": 1, "magnetic_order": "none"}, "notes_on_the_results": {"notes": ["Aligned by the mean electrostatic potential, HSE06's valence-band top lies 0.72 eV below r²SCAN's, and its conduction-band bottom 0.37 eV above r²SCAN's, whose gap is 3.94 eV with the supercell's settings. These values leave out spin–orbit coupling, which narrows the ground state's gap by 0.05 eV. Unless it is said below, a deep level stays put while those edges move, so its depth changes by that edge's shift.", "The formation energies and levels are from single points in our DFT code with r²SCAN, at the same k-point, on the structures that VASP relaxed: the perfect cell's and the defect's at charges of +4, +3, +2, 0, −1 and −2, and also as the trapped hole distorts it. The elements' energies are our DFT code's too, as the chemical potentials are. The structures, the spins, the orbitals that decide which states count, the changes in the larger supercell and the relaxation that follows a capture are VASP's. So are r²SCAN's own gap and band edges above, and the energy by which the perfect crystal traps a carrier, which therefore compares only roughly with the energies here.", "With r²SCAN, VASP also relaxed the states that are stable or nearly so in a larger supercell, of 220 atoms whose images lie 13.6 Å apart, and corrected them likewise. That changed their energies by +0.06 eV at +4, +0.01 eV at +3, 0.00 eV at +2, −0.01 eV at +1 with the hole trapped, 0.00 eV at 0, +0.08 eV at −1 and +0.11 eV at −2. The results include those changes, while the structures, the relaxation that follows a capture and any other state's energy are the first cell's. Counting from the valence-band top, the first cell alone gave (+4/+3) at 0.81 eV; (+3/0) at 1.00 eV.", "The level (+3/0) takes more than one electron at once (negative U), and there the charge +2 lies 0.09 eV higher and +1 lies 0.26 eV higher with its hole self-trapped (and its self-interaction taken out).", "At a charge of 0, it has 6 O at 1.89 to 2.14 Å, where Ta had 6 O at 1.89 to 2.11 Å. At a charge of +3, with one unpaired electron and 81% of the atoms' spin on two O, it has 6 O at 1.84 to 2.27 Å, where Ta had 6 O at 1.89 to 2.11 Å, and lies 0.4 Å off the site, and one O atom has moved 1.2 Å off its site. At a charge of +4, it has 5 O at 1.85 to 2.20 Å, where Ta had 6 O at 1.89 to 2.11 Å (of which 1 O is now 2.61 Å away), and lies 0.4 Å off the site, and one O atom has moved 1.7 Å off its site.", "These energies put the crystal 1 meV per atom above its competing phases of other formulas, which is within the functional's error, so it is taken as level with them, which narrows the chemical potentials' range or fixes them.", "At a charge of +3 the defect can capture an electron from the conduction-band bottom, which frees 3.95 eV. The atoms then move, by 2.6 amu^½ Å in mass-weighted distance, and give 1.32 eV to phonons, so the emission peaks at 2.63 eV. Of that relaxation, 0.38 eV is the correction for the cell's size, mostly for the ions' polarisation beyond it. The motion and its forces are only those within the cell. By the forces that set off that motion, the phonons' mean energy is 79 meV, and so the Huang–Rhys factor is 17. That makes the band 0.76 eV wide at half its height in the cold, and 0.80 eV at 300 K. The two states' parabolas cross 1.3 eV up, which is the classical barrier to capture without light. Any error in HSE06's gap passes into these energies. This capture is at the level (+3/+2), 1.08 eV above the valence-band top and 3.95 eV below the conduction-band bottom. That isn't among the levels above, since the state at a charge of +2 misses being stable by 0.09 eV where it comes nearest. In that state, it has 6 O at 1.87 to 2.17 Å, where Ta had 6 O at 1.89 to 2.11 Å, and lies 0.3 Å off the site, and one O atom has moved 1.0 Å off its site. Stiff modes rule the phonons' mean energy, so the Huang–Rhys factor is a lower bound. The electron is taken from its band's edge, though by this method it first traps itself in this crystal, by 0.44 eV, which would lower the zero-phonon line by as much. In our tests in GaN, this method's emission peaks were 0.15 to 0.9 eV too low.", "These further numbers aren't settled. States at a charge of −1 and −2 aren't counted, since a carrier is too loosely held for this method to be trusted on its energy. If they are counted, then by r²SCAN's own states, at +4, +3, +2, 0, −1 and −2, without the trapped one, (0/−1) lies 0.06 eV below the conduction-band bottom, and (−1/−2) lies 0.04 eV below the conduction-band bottom. A carrier in a wide orbital is counted from its band edge there, and moves with it from r²SCAN to HSE06. The energy of so spread an electron depends on the cell. At its one k-point, the perfect crystal's lowest empty level lies 0.00 eV above the conduction-band bottom.", "With the Fermi level at the valence-band top, the formation energy is −0.76 eV at a charge of +1. By these runs that charge is never stable.", "O₂ is taken as no richer than at 1000 K and 1 bar, and all else is at 0 K. With the Fermi level less than 1.00 eV above the valence-band top its energy is below zero, so it would form until it had pushed the Fermi level back. When neutral it costs about nothing, so it mixes freely with the host.", "By this method, but for the move of the valence-band top to HSE06's, the last hole at a charge of +4 and +3 is bound hardly more deeply, if at all, than one that traps itself in the perfect crystal, which gains 0.73 eV with its self-interaction avoided. So it may belong or pass to the host, and those charges may not be stable. An electron that might trap itself beside it wasn't sought. This Nb has no valence electron left to give once the defect's charge is 0, so at +4 the further holes are on the host's atoms, some of which may have formed a new bond. Only the nearest neighbours are listed, so longer bonds may be left out. In such a compound of Nb and Ta, HSE06's gap may be too wide as well as too narrow, and the levels' depths err with it. The edges' error also passes into the formation energies of charged states, and of those with a shallow or localised carrier.", "A further or more stable competing phase may rule out the chemical potentials that this study found for its formation energies, so those potentials aren't given. The formation energies themselves would hardly change."]}, "run_times": {"this_property": ["Our DFT code, r²SCAN single point, 9 runs: from 5 s (20 atoms, 49 k-points) to 29 s (80 atoms, 1 k-point, spin-polarised, charged cell) on 4 vCPUs, summing to 2.5 min.", "Our DFT code, HSE06 single point with band energies (20 atoms, 32 k-points, bands at 6 k-points): 65 s on 16 vCPUs (AMD EPYC).", "Our DFT code, r²SCAN single point with band energies, 2 runs (20 atoms, 108 k-points): 17 s (bands at 4 k-points) and 39 s (bands at 14 k-points) on 4 vCPUs.", "Our DFT code, r²SCAN DFPT Γ-point phonons, permittivity and Born charges with their ground state (20 atoms, 49 k-points, further k-points of its own for the field's response): 37 s on 16 vCPUs (AMD EPYC).", "pydefect, finite-size charge corrections, 55 runs: 2 to 5 s each on 4 vCPUs, summing to 2.2 min.", "Its runs, timed or not, include those on the perfect crystal, and any on an element, but not those behind its hull of competing phases."]}}